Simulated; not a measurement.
{"formula": "Sc3VO6", "space_group": "R-3", "property": "shifts of the vibrations at Γ with pressure", "method": {"name": "harmonic modes at Γ, from force constants by displacements in r²SCAN+U, in cells with 2% less and more volume, with the shape and atoms relaxed, in the same magnetic order", "program": "The DFT code, with our own scripts for the modes and their slopes", "known_error": "We haven't tested a magnet's slopes against measurement, but in 14 insulators without moments, half of 62 measured slopes, all under 10 cm⁻¹ per GPa, were met within 0.4."}, "notes": ["A Grüneisen parameter is −d ln ν/d ln V, and a slope is that times the frequency over the bulk modulus, both at zero pressure and 0 K.", "In our tests, two codes' Grüneisen parameters differed by up to 0.15 for lines above 170 cm⁻¹, and mostly by up to 0.4 for those from 90 to 150, and none under 90 was compared. For a line near 90 cm⁻¹ that pressure softens fast, they were −5.9 and −4.4.", "Polar modes are taken at their transverse frequencies.", "The remaining notes are on the crystal's structure and ground state.", "In our tests on oxides, the gap in r²SCAN with a U missed measured ones by 0.5 eV on average, and was about as often too wide as too narrow.", "r²SCAN+U can choose the wrong magnetic order, or give one to a crystal that really has none."], "caution": "The crystal's structure or ground state is in some doubt; see the notes after the results.", "values": {"highest_mode_slope_cm-1_per_GPa": 4.7, "highest_mode_gruneisen_parameter": 1.27, "least_gruneisen_parameter_of_modes_from_50_cm-1": -0.4, "modes": [{"frequency_cm-1": 150, "symmetry": "Eu", "allowed_in": "infrared", "gruneisen_parameter": -0.4, "slope_cm-1_per_GPa": -0.3, "kinetic_energy_and_motion": "Sc 53%, O 30%, V 16%"}, {"frequency_cm-1": 167, "symmetry": "Au", "allowed_in": "infrared", "gruneisen_parameter": 0.1, "slope_cm-1_per_GPa": 0.1, "kinetic_energy_and_motion": "Sc 49%, V 32%, O 20%"}, {"frequency_cm-1": 192, "symmetry": "Eg", "allowed_in": "Raman", "gruneisen_parameter": 3.31, "slope_cm-1_per_GPa": 3.4, "kinetic_energy_and_motion": "O 86%"}, {"frequency_cm-1": 214, "symmetry": "Ag", "allowed_in": "Raman", "gruneisen_parameter": 1.06, "slope_cm-1_per_GPa": 1.2, "kinetic_energy_and_motion": "Sc 91%"}, {"frequency_cm-1": 217, "symmetry": "Eu", "allowed_in": "infrared", "gruneisen_parameter": 1.02, "slope_cm-1_per_GPa": 1.2, "kinetic_energy_and_motion": "Sc 43%, V 40%, O 17%"}, {"frequency_cm-1": 236, "symmetry": "Au", "allowed_in": "infrared", "gruneisen_parameter": 1.3, "slope_cm-1_per_GPa": 1.6, "kinetic_energy_and_motion": "Sc 67%, V 19%"}, {"frequency_cm-1": 237, "symmetry": "Eg", "allowed_in": "Raman", "gruneisen_parameter": 1.09, "slope_cm-1_per_GPa": 1.4, "kinetic_energy_and_motion": "Sc 88%"}, {"frequency_cm-1": 254, "symmetry": "Ag", "allowed_in": "Raman", "gruneisen_parameter": 1.24, "slope_cm-1_per_GPa": 1.7, "kinetic_energy_and_motion": "Sc 93%"}, {"frequency_cm-1": 271, "symmetry": "Eg", "allowed_in": "Raman", "gruneisen_parameter": 1.73, "slope_cm-1_per_GPa": 2.5, "kinetic_energy_and_motion": "O 53%, Sc 47%"}, {"frequency_cm-1": 273, "symmetry": "Au", "allowed_in": "infrared", "gruneisen_parameter": 1.36, "slope_cm-1_per_GPa": 2.0, "kinetic_energy_and_motion": "V 63%, Sc 33%"}, {"frequency_cm-1": 303, "symmetry": "Eu", "allowed_in": "infrared", "gruneisen_parameter": 1.46, "slope_cm-1_per_GPa": 2.4, "kinetic_energy_and_motion": "O 49%, Sc 29%, V 22%"}, {"frequency_cm-1": 306, "symmetry": "Eg", "allowed_in": "Raman", "gruneisen_parameter": 1.59, "slope_cm-1_per_GPa": 2.6, "kinetic_energy_and_motion": "Sc 62%, O 38%"}, {"frequency_cm-1": 315, "symmetry": "Ag", "allowed_in": "Raman", "gruneisen_parameter": 2.27, "slope_cm-1_per_GPa": 3.8, "kinetic_energy_and_motion": "Sc 50%, O 50%; stretches Sc–O"}, {"frequency_cm-1": 324, "symmetry": "Eu", "allowed_in": "infrared", "gruneisen_parameter": 1.93, "slope_cm-1_per_GPa": 3.3, "kinetic_energy_and_motion": "Sc 41%, O 38%, V 20%"}, {"frequency_cm-1": 335, "symmetry": "Ag", "allowed_in": "Raman", "gruneisen_parameter": 0.49, "slope_cm-1_per_GPa": 0.9, "kinetic_energy_and_motion": "O 68%, Sc 32%"}, {"frequency_cm-1": 342, "symmetry": "Au", "allowed_in": "infrared", "gruneisen_parameter": 1.63, "slope_cm-1_per_GPa": 3.0, "kinetic_energy_and_motion": "O 68%, Sc 32%; stretches Sc–O"}, {"frequency_cm-1": 354, "symmetry": "Eu", "allowed_in": "infrared", "gruneisen_parameter": 1.2, "slope_cm-1_per_GPa": 2.3, "kinetic_energy_and_motion": "O 55%, Sc 30%"}, {"frequency_cm-1": 364, "symmetry": "Au", "allowed_in": "infrared", "gruneisen_parameter": 1.3, "slope_cm-1_per_GPa": 2.5, "kinetic_energy_and_motion": "O 78%, V 20%"}, {"frequency_cm-1": 369, "symmetry": "Eg", "allowed_in": "Raman", "gruneisen_parameter": 1.53, "slope_cm-1_per_GPa": 3.0, "kinetic_energy_and_motion": "O 63%, Sc 37%"}, {"frequency_cm-1": 387, "symmetry": "Au", "allowed_in": "infrared", "gruneisen_parameter": 2.07, "slope_cm-1_per_GPa": 4.2, "kinetic_energy_and_motion": "O 83%; stretches Sc–O"}, {"frequency_cm-1": 388, "symmetry": "Eu", "allowed_in": "infrared", "gruneisen_parameter": 1.58, "slope_cm-1_per_GPa": 3.3, "kinetic_energy_and_motion": "O 64%, Sc 18%, V 18%"}, {"frequency_cm-1": 389, "symmetry": "Eg", "allowed_in": "Raman", "gruneisen_parameter": 1.17, "slope_cm-1_per_GPa": 2.4, "kinetic_energy_and_motion": "O 63%, Sc 37%; stretches Sc–O"}, {"frequency_cm-1": 393, "symmetry": "Ag", "allowed_in": "Raman", "gruneisen_parameter": 1.34, "slope_cm-1_per_GPa": 2.8, "kinetic_energy_and_motion": "O 92%; stretches Sc–O"}, {"frequency_cm-1": 416, "symmetry": "Au", "allowed_in": "infrared", "gruneisen_parameter": 2.01, "slope_cm-1_per_GPa": 4.4, "kinetic_energy_and_motion": "O 61%, Sc 27%; stretches Sc–O"}, {"frequency_cm-1": 424, "symmetry": "Eu", "allowed_in": "infrared", "gruneisen_parameter": 1.2, "slope_cm-1_per_GPa": 2.7, "kinetic_energy_and_motion": "O 54%, V 27%, Sc 20%"}, {"frequency_cm-1": 431, "symmetry": "Ag", "allowed_in": "Raman", "gruneisen_parameter": 1.26, "slope_cm-1_per_GPa": 2.9, "kinetic_energy_and_motion": "O 83%, Sc 17%; stretches Sc–O"}, {"frequency_cm-1": 447, "symmetry": "Ag", "allowed_in": "Raman", "gruneisen_parameter": 1.69, "slope_cm-1_per_GPa": 4.0, "kinetic_energy_and_motion": "O 97%; stretches Sc–O"}, {"frequency_cm-1": 453, "symmetry": "Eu", "allowed_in": "infrared", "gruneisen_parameter": 2.02, "slope_cm-1_per_GPa": 4.8, "kinetic_energy_and_motion": "O 78%; stretches Sc–O"}, {"frequency_cm-1": 460, "symmetry": "Au", "allowed_in": "infrared", "gruneisen_parameter": 1.74, "slope_cm-1_per_GPa": 4.2, "kinetic_energy_and_motion": "O 67%, Sc 22%; stretches V–O and Sc–O"}, {"frequency_cm-1": 468, "symmetry": "Eg", "allowed_in": "Raman", "gruneisen_parameter": 1.89, "slope_cm-1_per_GPa": 4.7, "kinetic_energy_and_motion": "O 94%; stretches Sc–O"}, {"frequency_cm-1": 519, "symmetry": "Au", "allowed_in": "infrared", "gruneisen_parameter": 1.09, "slope_cm-1_per_GPa": 3.0, "kinetic_energy_and_motion": "O 76%"}, {"frequency_cm-1": 525, "symmetry": "Eu", "allowed_in": "infrared", "gruneisen_parameter": 1.9, "slope_cm-1_per_GPa": 5.3, "kinetic_energy_and_motion": "O 91%; stretches V–O and Sc–O"}, {"frequency_cm-1": 526, "symmetry": "Eg", "allowed_in": "Raman", "gruneisen_parameter": 1.32, "slope_cm-1_per_GPa": 3.7, "kinetic_energy_and_motion": "O 97%; stretches Sc–O"}, {"frequency_cm-1": 597, "symmetry": "Au", "allowed_in": "infrared", "gruneisen_parameter": 1.42, "slope_cm-1_per_GPa": 4.5, "kinetic_energy_and_motion": "O 96%; stretches Sc–O and V–O"}, {"frequency_cm-1": 623, "symmetry": "Eg", "allowed_in": "Raman", "gruneisen_parameter": 1.29, "slope_cm-1_per_GPa": 4.3, "kinetic_energy_and_motion": "O 95%; stretches Sc–O"}, {"frequency_cm-1": 627, "symmetry": "Eu", "allowed_in": "infrared", "gruneisen_parameter": 1.29, "slope_cm-1_per_GPa": 4.3, "kinetic_energy_and_motion": "O 91%; stretches Sc–O"}, {"frequency_cm-1": 661, "symmetry": "Ag", "allowed_in": "Raman", "gruneisen_parameter": 1.32, "slope_cm-1_per_GPa": 4.6, "kinetic_energy_and_motion": "O 97%"}, {"frequency_cm-1": 697, "symmetry": "Ag", "allowed_in": "Raman", "gruneisen_parameter": 1.27, "slope_cm-1_per_GPa": 4.7, "kinetic_energy_and_motion": "O 98%; stretches V–O and Sc–O"}], "bulk_modulus_GPa": 188, "percent_change_of_axes_for_1_percent_of_volume": {"a": 0.31, "c": 0.39}}, "structure": {"cell": {"a": 8.818, "c": 10.244}, "sites": [["Sc", "18f", 0.0427, 0.2678, 0.2046], ["V", "3a", 0, 0, 0], ["V", "3b", 0, 0, 0.5], ["O", "18f", 0.0243, 0.2101, 0.4002], ["O", "18f", 0.027, 0.1873, 0.8768]], "relaxed_in": "r²SCAN+U (U = 1 eV on V)", "starting_structure": "a calculated one from the Alexandria database"}, "ground_state": {"method": "r²SCAN+U", "program": "dft", "energy_above_hull_meV_per_atom": 3, "magnetic_order": "ferromagnetic", "kind_of_order_is_decided_in_this_method": false}, "notes_on_the_results": {"notes": ["A separate calculation of its harmonic spectrum, by frozen waves, found no imaginary mode at its own wavevectors.", "The remaining notes are on the crystal's structure and ground state.", "The magnetic order is undecided, since the lowest states are too close to rank with confidence.", "The gap depends on the order: in r²SCAN+U and on the same k-points, another state, with opposed spins and no net moment, has a gap that is 0.17 eV wider."]}, "run_times": {"this_property": ["r²SCAN+U relaxation in a fixed cell, 5 runs (20 atoms, 196 k-points, spin-polarised): from 14 s (1 step) to 33 s (4 steps) on 16 vCPUs (AMD EPYC), summing to 2.0 min.", "r²SCAN+U finite-difference Γ-point phonons with their ground state, 3 runs (20 atoms, 108 k-points, spin-polarised): 9.3 to 12 min each on 16 vCPUs (AMD EPYC), summing to 31 min.", "Together these used 8.8 vCPU-hours."]}}